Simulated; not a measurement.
{"formula": "SrCa2Zn6", "space_group": "P6/mmm", "property": "relaxed structure and formation energy", "method": {"name": "r²SCAN", "program": "dft", "known_error": "On alloys and other crystals with few anions or none in our tests, it missed measured formation enthalpies by 0.05 eV per atom and volumes by 1.5% on average. Its competing phases and elements may have used any of our builds. Put on one zero, their energies agreed within 0.13 meV per atom in nine of ten, but about one magnetic run in fifty ended in another state."}, "notes": ["A learned potential took the relaxation's first steps, and DFT finished it. No distortion of lower symmetry was looked for, except any that an order of spins or orbitals brings, so the crystal may be unstable against one.", "The hull is built from a list of measured and predicted phases of these elements, in the same method. Most of those were relaxed by a learned potential and then loosely by DFT, which in a few left the potential's cell as it was.", "The states at the Fermi level are averaged over about 0.1 eV.", "The formation energy is relative to fcc Sr (ferromagnetic in r²SCAN, unlike the real metal; the moments lower that metal by about 8 meV per Sr atom), fcc Ca and hcp Zn.", "Our list of phases has no other structure of this formula, so none was compared."], "structure": {"cell": {"a": 7.735, "c": 3.934}, "sites": [["Sr", "1a", 0, 0, 0], ["Ca", "2c", "1/3", "2/3", 0], ["Zn", "6k", 0.3373, 0, 0.5]], "relaxed_in": "r²SCAN", "before_relaxation": {"source": "a calculated one from the Alexandria database", "space_group": "P6/mmm", "cell": {"a": 7.892, "c": 3.857}, "sites": [["Sr", "1a", 0, 0, 0], ["Ca", "2c", "1/3", "2/3", 0], ["Zn", "6k", 0.3375, 0, 0.5]]}}, "values": {"formation_energy_eV_per_atom": -0.265, "energy_above_hull_meV_per_atom": 29, "cohesive_energy_eV_per_atom": 1.91, "band_gap_eV": 0.0, "states_at_fermi_level_per_eV_per_atom": 0.6, "unenhanced_sommerfeld_coefficient_mJ_per_K2_per_mol_of_atoms": 1.42, "density_g_per_cm3": 4.56, "volume_Å3_per_atom": 22.65, "magnetic_order": "none", "dimensions_of_bonding": 3, "is_polar": false, "nearest_neighbours_Å": {"Zn–Zn": 2.52, "Ca–Zn": 3.23, "Sr–Zn": 3.27}, "neighbours": {"Sr": "12 Zn at 3.27 Å", "Ca": "12 Zn at 3.23 Å", "Zn": "3 Zn (1 at 2.52 and 2 at 2.61 Å), 4 Ca at 3.23 Å and 2 Sr at 3.27 Å"}, "shortest_distances_of_other_pairs_Å": {"Sr–Sr": 3.93, "Ca–Ca": 3.93}, "lowest_mixture_of_other_formulas": [{"formula": "CaZn2", "space_group": "Imma", "share_of_atoms": 0.667, "formation_energy_eV_per_atom": -0.318, "structure_is_from": "the Materials Project"}, {"formula": "SrZn2", "space_group": "Imma", "share_of_atoms": 0.333, "formation_energy_eV_per_atom": -0.246, "structure_is_from": "the Materials Project"}], "energy_above_that_mixture_meV_per_atom": 29}, "notes_on_the_results": {"notes": ["The relaxed crystal is itself among the listed phases, one from Alexandria.", "No lower state came from starting with parallel spins."]}, "run_times": {"relaxation_and_ground_state": ["The learned potential PET-MAD, first guess at the structure, which DFT may not use (9 atoms): 11 s on 4 vCPUs (Intel Xeon).", "r²SCAN single point, 5 runs (9 atoms): from 7 s (225 k-points, light settings) to 16 s (588 k-points) on 4 vCPUs (AMD EPYC), summing to 54 s.", "r²SCAN relaxation (9 atoms, 250 k-points, 8 steps): 31 s on 4 vCPUs (AMD EPYC).", "r²SCAN relaxation (9 atoms, 588 k-points, 7 steps): 12 s on 16 vCPUs (AMD EPYC).", "r²SCAN single point with band energies (9 atoms, 250 k-points, bands at 128 k-points): 6 s on 16 vCPUs (AMD EPYC).", "Together these used 11 vCPU-minutes."]}}